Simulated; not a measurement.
{"formula": "HfCuSi2", "space_group": "P4/nmm", "property": "surface energy and work function", "of": {"face": "(1 0 2)", "termination": "CuSi, with Hf at 0.09 Å beneath it as cut"}, "method": {"name": "r²SCAN on a slab", "program": "dft", "known_error": "In our r²SCAN tests, work functions were 0.2 eV too low on average and up to 0.7 (37 faces of 16 crystals), and five elements' mean surface energies within 21% of measurement; compounds' are untested."}, "notes": ["The surface stress is rough: in our test on one face of a metal, it went from 0.8 to 1.9 N/m with the mesh and the thickness.", "The slab is bare and stoichiometric. A learned potential (PET-OMat) chose its cut and starting positions, from which r²SCAN relaxed it. A reconstruction may have been missed, and no other thickness was tried.", "The values leave out spin–orbit coupling."], "structure": {"origin_choice": 2, "cell": {"a": 3.661, "c": 8.991}, "sites": [["Hf", "2c", 0.25, 0.25, 0.2662], ["Cu", "2a", 0.75, 0.25, 0], ["Si", "2b", 0.75, 0.25, 0.5], ["Si", "2c", 0.25, 0.25, 0.8299]], "relaxed_in": "r²SCAN", "starting_structure": "a calculated one from the Materials Project", "slab": {"atoms": 32, "thickness_A": 11.4, "surface_cell": {"a": 3.66, "b": 11.6, "gamma": 90.0}}}, "values": {"surface_energy_J_per_m2": 1.78, "work_function_eV": 4.5, "tensile_surface_stress_averaged_over_directions_N_per_m": 0.3, "outer_atoms_move_out_from_slab_middle_A": {"Si": -0.16, "Cu": -0.03}}, "ground_state": {"method": "r²SCAN", "program": "dft", "energy_above_hull_meV_per_atom": 8, "magnetic_order": "none"}, "notes_on_the_results": {"notes": ["The cut breaks 14.1 Hf–Cu (3.01 Å), 14.1 Hf–Si (2.73 to 2.79 Å), 4.7 Cu–Cu (2.59 Å), 4.7 Cu–Si (2.39 Å) and 4.7 Si–Si (2.59 Å) bonds per nm², for the two new faces together."]}, "run_times": {"this_property": ["The learned potential PET-OMat, first guess at the structure, which DFT may not use (8 atoms): 11 s on 4 vCPUs (AMD EPYC).", "The learned potential PET-OMat, screening and relaxations of candidate slabs, 4 runs (at most 112 atoms): from 24 s (1 face) to 2.5 min (12 faces) on 16 vCPUs, summing to 4.2 min.", "r²SCAN relaxation in a fixed cell (32 atoms, 40 k-points, cell with vacuum, 5 steps): 4 s on one H100 GPU.", "r²SCAN relaxation in a fixed cell, 2 runs (cell with vacuum): 16 s (16 atoms, 100 k-points, 4 steps) and 25 s (24 atoms, 50 k-points, 6 steps) on 16 vCPUs (AMD EPYC).", "r²SCAN single point, 5 runs: from 28 s (8 atoms, 1,800 k-points) to 2.8 min (32 atoms, 75 k-points, cell with vacuum) on 4 vCPUs, summing to 5.5 min.", "r²SCAN single point (24 atoms, 105 k-points, cell with vacuum): 35 s on 16 vCPUs (AMD EPYC).", "Together these used 1.8 vCPU-hours and 4 s of an H100.", "These runs were for 3 cuts of its faces together."]}}